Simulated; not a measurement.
{"formula": "AcOCl", "space_group": "P4/nmm", "property": "lattice thermal conductivity", "of": {"temperature_K": 300}, "method": {"name": "the phonons' Boltzmann equation with three-phonon, four-phonon and isotope scattering, and wave-like tunnelling between branches, on forces from r²SCAN", "program": "The DFT code, phono3py 4.13 and FourPhonon 1.3, with our own scripts for the force constants", "known_error": "In our test of r²SCAN near 300 K on 44 crystals that are bonded in three dimensions, it lay typically 13% above single crystals' measured values and 50% above polycrystals', and one in ten was off by a factor of 2."}, "notes": ["The conductivity is a mean over directions, for the perfect lattice as it is at 0 K, whether or not that survives to this temperature.", "The force constants were fitted to the forces in 108 randomly displaced supercells, with Born charges found by perturbation theory with r²SCAN.", "The strongest bonds set the cubic forces' share, which says little of a loosely held atom.", "The carriers' medians are weighted by the heat that each mode carries, and that of the free path needn't be the product of the other two. These medians follow whichever modes still carry the heat, so more scattering can raise them.", "The carriers' speed along a direction is only its part that way, and the figures that name no direction are of the mean.", "Branches are counted from the lowest at each wavevector.", "The phonons' mesh has 2,025 wavevectors, and a listed mode's share of the heat is that of all its equivalent wavevectors together. The modes nearest Γ also stand for the longer waves that the mesh misses, so their shares, and those of the lowest frequencies, depend on the mesh.", "Tunnelling between branches is in the conductivity, and is left out of the shares of the heat and of the medians.", "The grains' walls are taken to scatter every phonon. The values by axis within one grain include tunnelling.", "Ac is taken as one isotope, and the defects that radioactive decay leaves in a real crystal, which lower its conductivity, are left out.", "Wavevectors q are in the reciprocal axes of the conventional cell.", "The vibrations are calculated without spin–orbit coupling, which can shift them with such heavy atoms.", "The remaining notes are on the crystal's structure and ground state.", "The gap in r²SCAN is typically 20 to 30% too narrow, by our tests."], "values": {"conductivity_W_per_m_K": 5.5, "conductivity_by_axis_W_per_m_K": {"a": 7.2, "b": 7.2, "c": 2.2}, "isotopically_pure_conductivity_W_per_m_K": 5.6, "conductivity_in_100_nm_grains_W_per_m_K": 4.1, "conductivity_by_axis_within_one_100_nm_grain_W_per_m_K": {"a": 5.4, "b": 5.4, "c": 1.5}, "frequency_below_which_heat_is_carried_in_100_nm_grains_cm-1": {"50%": 80, "90%": 341}, "percent_of_heat_by_the_lowest_three_branches_in_100_nm_grains": 58, "lattice_thermal_diffusivity_mm2_per_s": 3.2, "isochoric_heat_capacity_MJ_per_m3_K": 1.73, "heat_carriers": {"median_free_path_nm": 15, "median_speed_km_per_s": 2.0, "median_lifetime_ps": 9.8, "percent_of_heat_capacity_that_carries_half_the_heat": 5.3}, "heat_carriers_along_the_best_direction": {"median_speed_km_per_s": 1.7, "median_lifetime_ps": 9.5, "percent_of_heat_capacity_that_carries_half_the_heat": 3.7}, "heat_carriers_along_the_worst_direction": {"median_speed_km_per_s": 1.4, "median_lifetime_ps": 14, "percent_of_heat_capacity_that_carries_half_the_heat": 0.55}, "frequency_below_which_heat_is_carried_cm-1": {"50%": 66, "90%": 329}, "percent_of_heat_by_frequency_cm-1": {"0 to 50": 38, "50 to 100": 33, "100 to 150": 11, "150 to 200": 2, "200 to 250": 0, "250 to 300": 1, "300 to 350": 7, "350 to 400": 4, "over 400": 2}, "percent_of_heat_by_branch": {"1": 19, "2": 24, "3": 24, "4": 6, "5": 2, "6": 2, "7 to 18": 23}, "modes_that_carry_the_most_heat": [{"branch": 3, "at": "q = (1/15, 0, 0)", "equivalent_wavevectors": 4, "frequency_cm-1": 22, "speed_km_per_s": 4.2, "lifetime_ps": 110, "percent_of_heat": 4.0}, {"branch": 2, "at": "q = (1/15, 1/15, 0)", "equivalent_wavevectors": 4, "frequency_cm-1": 18, "speed_km_per_s": 2.4, "lifetime_ps": 250, "percent_of_heat": 2.7}, {"branch": 1, "at": "q = (1/15, 0, 1/9)", "equivalent_wavevectors": 8, "frequency_cm-1": 15, "speed_km_per_s": 2.0, "lifetime_ps": 130, "percent_of_heat": 1.9}, {"branch": 3, "at": "q = (1/15, 0, 1/9)", "equivalent_wavevectors": 8, "frequency_cm-1": 28, "speed_km_per_s": 3.8, "lifetime_ps": 32, "percent_of_heat": 1.6}, {"branch": 2, "at": "q = (1/15, 1/15, 1/9)", "equivalent_wavevectors": 8, "frequency_cm-1": 21, "speed_km_per_s": 2.3, "lifetime_ps": 72, "percent_of_heat": 1.3}, {"branch": 3, "at": "q = (0, 0, 1/9)", "equivalent_wavevectors": 2, "frequency_cm-1": 18, "speed_km_per_s": 3.5, "lifetime_ps": 90, "percent_of_heat": 1.2}, {"branch": 3, "at": "q = (2/15, 1/15, 1/9)", "equivalent_wavevectors": 16, "frequency_cm-1": 51, "speed_km_per_s": 3.6, "lifetime_ps": 14, "percent_of_heat": 1.0}, {"branch": 3, "at": "q = (1/15, 1/15, 0)", "equivalent_wavevectors": 4, "frequency_cm-1": 32, "speed_km_per_s": 4.2, "lifetime_ps": 29, "percent_of_heat": 0.9}], "heat_capacity_weighted_anharmonic_linewidth_percent_of_frequency": 1.5, "cubic_forces_at_classical_thermal_displacements_percent_of_harmonic": 14, "four_phonon_percent_of_heat_carrying_phonons_scattering": 9, "tunnelling_percent_of_conductivity": 2}, "structure": {"origin_choice": 2, "cell": {"a": 4.258, "c": 7.138}, "sites": [["Ac", "2c", 0.25, 0.25, 0.1775], ["O", "2a", 0.75, 0.25, 0], ["Cl", "2c", 0.25, 0.25, 0.632]], "relaxed_in": "r²SCAN", "starting_structure": "a measured one from the Crystallography Open Database"}, "ground_state": {"method": "r²SCAN", "program": "dft", "energy_above_hull_meV_per_atom": 0, "magnetic_order": "none"}, "notes_on_the_results": {"notes": ["The conductivity would be 12% higher without four-phonon scattering, and unchanged in the relaxation-time approximation.", "Our own correction for the longest sound waves, which phono3py's mesh samples poorly, gives 7% of the conductivity.", "By the fitted force constants, the lowest optical mode at Γ is 95 cm⁻¹, moving the atoms mostly perpendicular to c, with 99% of its kinetic energy on Ac; and the lowest mode of the waves that double the cell, at Z, is 32 cm⁻¹, moving the atoms mostly perpendicular to c, with 92% of its kinetic energy on Ac. Under 40 cm⁻¹ the fit can be off by tens of cm⁻¹, and can hide a weak instability. A mode can be low because its atoms are heavy, so these shares needn't show which atom is held most loosely.", "A separate calculation of its harmonic spectrum, by frozen waves, found no imaginary mode at its own wavevectors."]}, "run_times": {"this_property": ["Drawing of randomly displaced supercells: 1 s on 4 vCPUs (AMD EPYC).", "r²SCAN single point, 112 runs: from 13 s (18 atoms, 6 k-points) to 54 s (30 atoms, 2×2×2 k-mesh) on 4 vCPUs (AMD EPYC), summing to 55 min.", "r²SCAN DFPT permittivity and Born charges with their ground state (6 atoms, 64 k-points, 64-point k-mesh for the field's response in a reduced basis, 288-point k-mesh for the sum of the electric susceptibility): 94 s on 4 vCPUs (AMD EPYC).", "phono3py and FourPhonon, phonon Boltzmann transport with three-phonon scattering and randomly sampled four-phonon processes, after a fit of force constants to given forces (6 atoms, 2,025 three-phonon q-points): 3.3 min on 16 vCPUs (AMD EPYC).", "Together these used 4.6 vCPU-hours."]}}